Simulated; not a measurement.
{"fragment": "NH2", "formula": "H2N", "covered_by": "C*, 10 in the cell, or 9.0 a nm²", "face": "Mo(321)", "about": "Part of a network of reactions for the thermal atomic layer deposition of Mo on itself. The slab was cut from the crystal at rev-vdW-DF2's lattice (a = 3.149 Å), and is 8.2 Å thick, with its lowest 45% of atoms held. It has narrow (110) terraces, between close-packed steps. In rev-vdW-DF2's tests of this slab with Cl, CO and an adatom, a finer k-mesh than the energies' moved an energy of adsorption by up to 0.02 eV (0.9%), a wider cell (where the site was the same) by 0.010 eV (0.5%), and more held layers by 0.007 eV (0.4%), where the percentages are of those energies' mean size.", "method": "Plane-wave PAW DFT in our DFT code. rev-vdW-DF2 made the structures and vibrations, from starts that learned potentials proposed, and r²SCAN+rVV10, optB88-vdW and RPBE are single points on those structures. optB88-vdW is close kin to rev-vdW-DF2, so their agreement shows little. RPBE has no dispersion, so it binds large fragments too weakly, to the slab and to each other. A star marks what is adsorbed. Energies are electronic, with no zero-point energy unless they say so. PET-MAD ran with D3 dispersion. The slab is Mo66, with its lowest 30 atoms held, in a cell of 1.11 nm² by 25 Å, with a dipole correction. Its k-mesh is 2×2 shifted for structures and 3×3 for energies, which are extrapolated from a Gaussian smearing of 0.2 eV. Each energy had a search for lower electronic states. rev-vdW-DF2's also tested for a magnet, and the other methods have spin only where it found one. In a bond or a structure the slab's atoms are marked (s) and the layer's (l), and z is from the slab's highest atom under the layer alone. Atoms count as bonded within 1.22 times the sum of their covalent radii plus 0.1 Å, and hollows of different stacking aren't told apart. Wavenumbers are with the slab held still, so by the reduced mass the stretch of a bond to one of its atoms is too low, by up to about half where that atom is much the lighter. The layer is held still too, so the stretch of a heavy atom's bond to one of its light atoms can be several times too low. The layer's copies are spectators, and whatever the equation names is added to them. Every structure has that same count, which stay whole on the slab but are arranged anew, and its energy is taken against the layer alone, as its own search arranged it, which needn't be the lowest way. What is added can squeeze the spectators into the rest of a small cell, which can cost more than on a wide face at this coverage. Only a metal atom that is added, bare or in a complex, may bond to spectators, and not if one of its ligands is their like. Any other bond to one counts as another species, and so as another step. Whether such a layer would form, or last at a process's temperature, isn't tested here.", "the_layer_alone_in_rev-vdW-DF2": {"copies_by_their_bonds": {"C to 5 Mo": 8, "C to 4 Mo": 2}, "it_rebuilds_the_face": "It moves atoms of the slab by up to about 1.4 Å."}, "known_errors": ["Against 9 binding energies of H, O and small molecules on Ru, Rh and Ir, derived from measurements, the mean absolute error was 0.33 eV (29% of the mean size) in rev-vdW-DF2, 0.49 (43%) in r²SCAN+rVV10, 0.33 (29%) in optB88-vdW and 0.29 (25%) in RPBE. In rev-vdW-DF2, all of them were too strong. RPBE's error is mostly that of NH₃ and two alkanes, which it binds too weakly or not at all. In rev-vdW-DF2, 7 differences between them of over 0.2 eV (0.61 on average) were 25% off, and 100% had the right sign. So rev-vdW-DF2 missed our pass mark (0.2 eV and 25%, with differences under 50% off and 85% right in sign). Trends between faces are barely tested. No measured case had a halogen, a precursor or a large ligand, or was on Mo or a compound.", "That check is of clean faces. Among spectators only two values were checked, water's binding among O on Ru and CO's barrier to burning among O on Rh (with 0.44 of a layer, against the measured 0.5), and the mean absolute error was 0.18 eV (20% of the mean size) in rev-vdW-DF2, 0.33 (37%) in r²SCAN+rVV10, 0.18 (21%) in optB88-vdW and 0.27 (30%) in RPBE. These are too few for a pass.", "A lower arrangement may exist. A fragment that is no step's reactant has seldom had such a start.", "Of 161 random states and tops on covered faces, a search twice as long from another seed found one lower by over 0.1 eV for 29 (18%), by 1.12 eV at most, and only a higher one for 25. It found one for 1 of the 2 that had none.", "In 14 random cases with no spin in the narrower cells, VASP's r²SCAN+rVV10 gave the saddles' heights over their two ends within 0.008 eV of this program's on average (1.0% of their mean size), and 0.04 eV at worst."], "search": "The learned potential PET-MAD relaxed 124 starts, and then 64 changes to the lowest. Some were set aside, as two spectators came within bonding distance (29 starts); one of the slab's atoms left its site (4 starts). Another learned potential relaxed the lowest again. DFT relaxed 2 of the proposed structures.", "reaction": "NH3(g) → NH2* + 0.5 H2(g)", "its_energy_eV": {"covered": {"rev-vdW-DF2": -1.37, "r²SCAN+rVV10": -1.48, "optB88-vdW": -1.34, "RPBE": -0.84, "range": "0.64 eV, 51% of their mean size (0.14 eV without RPBE)", "signs": "agree"}, "clean": {"rev-vdW-DF2": -1.72, "r²SCAN+rVV10": -1.87, "optB88-vdW": -1.75, "RPBE": -1.31}}, "rise_from_the_clean_face_eV": {"rev-vdW-DF2": 0.35, "r²SCAN+rVV10": 0.39, "optB88-vdW": 0.41, "RPBE": 0.47, "range": "0.12 eV, 30% of their mean size (0.06 eV without RPBE)", "signs": "agree"}, "in_rev-vdW-DF2": {"bonded": "N to 2 Mo", "bonded_on_the_clean_face": "N to 2 Mo", "bonds_to_the_slab_Å": {"N1–Mo(s)": [2.17, 2.17]}, "own_bonds_Å": {"N1–H2": 1.02, "N1–H3": 1.02}, "bader_charge_e": -0.49, "bader_charges_e": {"N1": -1.19, "H2": 0.35, "H3": 0.36}, "work_function_eV": {"the_layer_alone": 4.59, "with_it": 4.2}, "wavenumbers_cm-1": "167 335 473 606 688 718 1492 3330 3415", "to_the_nearest_spectators_Å": ["N1–C(l) 2.89", "N1–C(l) 2.94", "N1–C(l) 3.36"], "structure_Å": "N1 0.00 0.00 1.45; H2 0.06 0.30 2.43; H3 -0.48 -0.90 1.43; Mo(s) -0.70 1.49 0.05; Mo(s) 1.82 0.20 0.29; C(l) 0.82 -1.34 -0.97; C(l) 1.33 2.21 0.04; C(l) -2.76 0.69 -0.33"}, "notes_on_the_results": {"doubts": ["NH2*, with the layer, moves an atom of the slab by about 1.89 Å, so it doesn't simply lie on the face as that was cut."]}, "run_times": ["a search for a fragment's layers with the learned potential PET-MAD (84 atoms): 1,923 s on 16 vCPUs (AMD EPYC).", "anneals by molecular dynamics, and relaxations with a learned potential, and not DFT (76 atoms): 107 s on one shared H100.", "relaxations with a learned potential, and not DFT, 2 runs (76 to 79 atoms): 2 s each on one shared H100.", "rev-vdW-DF2 relaxation of a slab in our DFT code, 7 runs (76 to 79 atoms): 63 to 114 s each on 16 vCPUs (AMD EPYC).", "rev-vdW-DF2 single point on a slab in our DFT code, with a search for lower electronic states, 4 runs (76 to 79 atoms): 32 to 1,041 s each on 16 vCPUs (AMD EPYC, Intel Xeon).", "a search for a fragment's poses with the learned potential PET-MAD (69 atoms): 84 s on 16 vCPUs (AMD EPYC).", "a search for a fragment's poses among spectators with the learned potential PET-MAD (79 atoms): 319 s on 16 vCPUs (Intel Xeon).", "r²SCAN+rVV10 single point on a slab in our DFT code, with a search for lower electronic states, 2 runs (76 to 79 atoms): 156 to 203 s each on 16 vCPUs (AMD EPYC).", "optB88-vdW single point on a slab in our DFT code, with a search for lower electronic states, 2 runs (76 to 79 atoms): 57 to 133 s each on 16 vCPUs (AMD EPYC, Intel Xeon).", "RPBE single point on a slab in our DFT code, with a search for lower electronic states, 2 runs (76 to 79 atoms): 66 to 77 s each on 16 vCPUs (Intel Xeon).", "rev-vdW-DF2 force constants of an adsorbate by finite differences in our DFT code (79 atoms): 1,051 s on 16 vCPUs (Intel Xeon)."]}